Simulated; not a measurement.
{"material": "amorphous SiO₂/largely crystalline HfO₂ with an oxide layer of V, at 3.6×10¹⁴ cations/cm²", "family": "thinner and thicker dipole layers between amorphous silica and largely crystalline hafnia", "design": {"dopant": "V", "codopant": null, "share": 50, "cations": 4}, "added_cations_1e14_per_cm2": {"V": 3.63}, "method": "Learned potentials made this structure. NEP89 quenched the two films, and PET-MAD relaxed them, and then, with every mass set to 25 u, melted the middle of the stack at 5000 K, held it at 3200 K for 4.5 ps, cooled it to 1400 K in 9 ps and then to 100 K, and relaxed it. r²SCAN at 500 eV (PAW, Γ point, dipole correction) then relaxed it for up to 12 steps, towards 0.12 eV/Å. Atoms tagged 0 stayed where the potentials put them, and those tagged 2 moved as one body. The undoped stacks' and crystalline oxides' values were calculated beforehand in the DFT code, with the same PAW files. A threshold shift is the vacuum step of a blank, which is the same stack with a layer of HfO₂, less this stack's. The blank's layer has as many cations as this one. What HSE06 adds to the blank is taken from a blank with eight. No cell was tested for whether bonds still join the silica to the hafnia.", "check_against_measurements": "At this dose the method failed its check. With La, Al and Y, mean shifts from the blank were 0.165 V off, where predicting no shift gives 0.166, though the three came out in the measured order. From the stack with no layer, which wasn't the check's zero, they were 0.05 V off. The measured values were interpolated or scaled from other doses, and the other elements and quantities are unchecked at this one. No measured shift was compared for V.", "limits": "There is no silicon channel, gate metal or fixed charge, and the layer was put at the interface by hand. The potentials have no explicit long-range electrostatics. PET-MAD's energies favour large dipoles more than r²SCAN's do, so it probably exaggerates differences between layers. The slab's free faces can set its gap. The melt's height is fixed by an assumed volume for each oxide, which the added thickness mostly repeats.", "note": "This is one small glass. Its step scatters from glass to glass by 0.6 to 1.2 V, depending on the layer, so only the mean of many is a prediction. A state's shares are as the DFT code divides it among the atoms, and another division would give other shares.", "zero_of_the_shifts": "The blank only adds HfO₂ to HfO₂, which should shift nothing, yet its vacuum step lies 0.21 ± 0.05 V from that of the stack with no layer, for an unknown cause. So the zero of these shifts is unsure by about that much, and those from the blank were mostly more negative than the measured ones. This layer's mean shift is negative from the blank and positive from the stack with no layer, so the calculation doesn't show which way it moves a threshold.", "threshold_shift_of_all_cells_V": {"mean": -0.183, "standard_error": 0.064, "cells": 127, "mean_from_the_stack_with_no_layer": 0.032}, "r2SCAN": {"vacuum_step_hafnia_less_silica_eV": -0.341, "slab_gap_eV": 1.422, "highest_filled_state_shares": {"Si": 0.0, "O": 0.93, "Hf": 0.07, "V": 0.0}, "lowest_empty_state_shares": {"Si": 0.03, "O": 0.22, "Hf": 0.0, "V": 0.76}, "threshold_shift_V": -1.522, "largest_force_left_eV_per_angstrom": 0.076, "dopants": {"V": {"effective_coordination_number": 3.81, "oxygen_bond_angstrom": 1.718, "share_of_its_oxygens_on_Si": 0.4, "share_of_its_oxygens_on_Hf": 0.33}}, "Si_O_Si_bridges": 43, "oxygens_on_one_Si": 9, "O_O_bonds": 0}, "structure_from_the_learned_potentials": {"cell_angstrom": [10.5, 10.5, 28.0], "elements": "Si O Si O O O O O O Si O O O O Si Si O Si O Si O O O O Si O Si Si O O Si O O Si Si Si O O O Si O Si O O O Si Si Si Si O O O O O O O O O O O Si Si O O Si O O Si O O O O Hf O O O O O O O O O O O Hf Hf Hf O Hf O O O O O Hf Hf O O Hf O Hf O O O Hf O O O O Hf Hf O O Hf O O O O Hf Hf O O Hf Hf O O Hf O O Hf O O O Hf Hf O O O Hf O Hf O Hf O O O O V O O V V V O O O O O", "tags": "11101010110010101110000110000110000010011010110111100110111000100001110011112122211211121222111221212222121122212221211121121112211112211221222211111111111111", "positions_angstrom": [[6.337, 9.854, 10.707], [0.028, 0.839, 10.111], [2.404, 8.59, 11.621], [9.895, 1.526, 6.088], [5.982, 2.918, 12.437], [2.95, 8.216, 5.366], [10.342, 6.517, 14.202], [3.954, 6.67, 8.79], [7.422, 4.08, 15.397], [0.169, 0.191, 11.589], [7.539, 0.433, 5.319], [5.524, 9.154, 5.291], [0.693, 4.19, 12.918], [8.316, 4.594, 7.731], [8.245, 8.885, 12.572], [4.426, 3.384, 8.614], [4.014, 3.783, 14.924], [7.251, 4.293, 8.985], [1.939, 2.61, 10.354], [0.412, 2.685, 6.631], [1.203, 8.597, 7.277], [1.874, 0.763, 8.255], [1.94, 2.366, 6.214], [7.465, 5.423, 10.153], [8.368, 5.869, 11.457], [10.326, 4.081, 6.066], [7.068, 9.426, 5.761], [8.041, 10.284, 8.36], [0.317, 2.795, 8.26], [5.569, 8.68, 9.898], [3.085, 3.048, 11.383], [9.375, 7.399, 7.311], [2.1, 6.208, 6.86], [9.219, 7.242, 5.694], [4.06, 9.236, 6.02], [2.875, 1.327, 7.065], [0.381, 1.407, 12.647], [3.12, 4.274, 8.285], [8.546, 5.795, 5.368], [7.188, 5.163, 14.177], [6.785, 9.512, 12.21], [1.636, 7.568, 6.087], [8.15, 7.408, 11.885], [5.764, 4.244, 8.26], [7.062, 2.901, 9.891], [5.961, 2.361, 10.953], [8.265, 1.59, 6.196], [4.234, 8.256, 9.072], [0.55, 6.716, 10.402], [4.47, 3.001, 10.242], [7.705, 10.108, 9.884], [0.289, 7.352, 5.161], [3.415, 0.221, 6.021], [9.899, 5.757, 10.956], [3.096, 8.69, 10.147], [9.588, 9.929, 8.025], [8.153, 4.978, 12.827], [5.606, 0.799, 10.734], [9.425, 9.745, 11.874], [7.849, 1.303, 7.775], [10.303, 8.498, 8.074], [2.657, 5.803, 8.334], [1.465, 5.858, 9.4], [7.112, 9.356, 7.393], [8.732, 4.411, 6.187], [4.313, 8.902, 7.571], [8.168, 8.371, 5.159], [1.031, 1.754, 9.27], [1.553, 9.931, 11.696], [10.474, 8.007, 9.6], [4.19, 2.051, 7.711], [7.878, 3.098, 5.695], [2.518, 7.332, 18.763], [9.728, 0.984, 16.853], [2.386, 6.073, 17.194], [9.287, 3.489, 17.13], [0.705, 4.235, 22.84], [7.717, 3.196, 18.997], [4.206, 4.235, 22.84], [0.706, 9.484, 22.84], [9.458, 1.826, 20.83], [4.266, 1.109, 19.086], [2.201, 0.65, 17.062], [7.706, 9.483, 22.839], [9.09, 7.525, 15.397], [7.513, 4.677, 17.61], [5.908, 7.396, 18.76], [4.207, 9.483, 22.84], [4.172, 4.915, 17.268], [5.957, 9.801, 21.02], [5.954, 1.828, 20.831], [9.457, 9.8, 21.019], [7.575, 8.39, 18.712], [4.016, 8.133, 15.603], [0.78, 4.624, 17.637], [2.455, 8.333, 22.411], [4.203, 7.043, 22.778], [4.153, 5.796, 19.141], [9.457, 3.084, 22.413], [0.618, 3.098, 18.907], [4.207, 5.668, 21.31], [7.708, 4.234, 22.841], [7.709, 7.042, 22.78], [4.208, 1.794, 22.787], [9.34, 7.46, 18.656], [2.456, 4.553, 21.022], [5.671, 5.141, 13.574], [0.835, 4.421, 15.564], [9.457, 4.548, 21.018], [5.957, 3.083, 22.414], [9.457, 8.333, 22.411], [7.779, 0.674, 19.225], [0.706, 7.042, 22.784], [4.208, 0.421, 21.314], [2.45, 7.079, 20.826], [5.59, 3.615, 17.778], [0.707, 1.793, 22.786], [7.719, 5.91, 19.192], [8.426, 2.189, 15.785], [0.628, 9.984, 17.187], [2.458, 1.831, 20.832], [4.181, 8.384, 18.633], [9.403, 1.957, 18.739], [2.456, 3.085, 22.415], [1.41, 8.808, 15.503], [9.303, 6.094, 17.117], [2.381, 1.79, 18.627], [5.958, 4.551, 21.022], [5.957, 7.076, 20.828], [6.173, 1.796, 18.622], [0.649, 5.929, 19.174], [2.698, 3.568, 17.674], [0.852, 8.462, 18.561], [7.708, 0.418, 21.313], [0.706, 5.67, 21.31], [9.447, 8.704, 16.938], [6.897, 1.506, 16.724], [7.706, 1.792, 22.782], [0.708, 0.421, 21.314], [3.549, 2.2, 12.638], [7.709, 5.668, 21.311], [9.46, 7.076, 20.828], [5.956, 8.334, 22.41], [2.458, 9.805, 21.023], [3.382, 4.519, 12.056], [7.467, 6.576, 14.876], [5.927, 6.096, 17.186], [1.034, 5.328, 14.191], [9.307, 3.006, 11.253], [3.245, 8.543, 13.004], [2.744, 8.033, 14.678], [4.505, 3.803, 13.359], [9.935, 2.873, 12.696], [8.762, 2.305, 13.841], [8.576, 8.951, 14.131], [2.497, 6.25, 14.347], [0.61, 0.576, 19.13], [1.442, 7.271, 11.63]]}, "structure_after_r2SCAN": {"cell_angstrom": [10.5, 10.5, 28.0], "elements": "Si O Si O O O O O O Si O O O O Si Si O Si O Si O O O O Si O Si Si O O Si O O Si Si Si O O O Si O Si O O O Si Si Si Si O O O O O O O O O O O Si Si O O Si O O Si O O O O Hf O O O O O O O O O O O Hf Hf Hf O Hf O O O O O Hf Hf O O Hf O Hf O O O Hf O O O O Hf Hf O O Hf O O O O Hf Hf O O Hf Hf O O Hf O O Hf O O O Hf Hf O O O Hf O Hf O Hf O O O O V O O V V V O O O O O", "tags": "11101010110010101110000110000110000010011010110111100110111000100001110011112122211211121222111221212222121122212221211121121112211112211221222211111111111111", "positions_angstrom": [[6.319, 9.842, 10.691], [0.058, 0.752, 10.084], [2.41, 8.555, 11.591], [9.895, 1.526, 6.088], [5.951, 2.812, 12.436], [2.95, 8.216, 5.366], [10.298, 6.454, 14.052], [3.954, 6.67, 8.79], [7.372, 3.968, 15.199], [0.179, 0.153, 11.586], [7.539, 0.433, 5.319], [5.524, 9.154, 5.291], [0.659, 4.183, 12.697], [8.316, 4.594, 7.731], [8.22, 8.882, 12.544], [4.426, 3.384, 8.614], [4.041, 3.687, 14.907], [7.245, 4.292, 8.974], [1.924, 2.58, 10.325], [0.412, 2.685, 6.631], [1.203, 8.597, 7.277], [1.874, 0.763, 8.255], [1.94, 2.366, 6.214], [7.417, 5.461, 10.092], [8.33, 5.893, 11.384], [10.326, 4.081, 6.066], [7.068, 9.426, 5.761], [8.041, 10.284, 8.36], [0.317, 2.795, 8.26], [5.55, 8.656, 9.906], [3.059, 2.995, 11.354], [9.375, 7.399, 7.311], [2.1, 6.208, 6.86], [9.219, 7.242, 5.694], [4.06, 9.236, 6.02], [2.875, 1.327, 7.065], [0.376, 1.41, 12.592], [3.12, 4.274, 8.285], [8.546, 5.795, 5.368], [7.12, 5.08, 14.032], [6.766, 9.536, 12.197], [1.636, 7.568, 6.087], [8.103, 7.424, 11.819], [5.764, 4.244, 8.26], [7.048, 2.911, 9.895], [5.945, 2.328, 10.928], [8.265, 1.59, 6.196], [4.221, 8.255, 9.066], [0.537, 6.71, 10.375], [4.46, 2.981, 10.229], [7.694, 10.088, 9.877], [0.289, 7.352, 5.161], [3.415, 0.221, 6.021], [9.857, 5.769, 10.883], [3.053, 8.706, 10.096], [9.588, 9.929, 8.025], [8.1, 4.929, 12.688], [5.578, 0.779, 10.656], [9.416, 9.731, 11.859], [7.849, 1.303, 7.775], [10.303, 8.498, 8.074], [2.657, 5.803, 8.334], [1.451, 5.852, 9.377], [7.112, 9.356, 7.393], [8.732, 4.411, 6.187], [4.313, 8.902, 7.571], [8.168, 8.371, 5.159], [1.009, 1.729, 9.26], [1.554, 9.884, 11.76], [10.477, 8.019, 9.596], [4.19, 2.051, 7.711], [7.878, 3.098, 5.695], [2.465, 7.114, 18.547], [9.675, 0.796, 16.597], [2.322, 5.86, 16.97], [9.204, 3.292, 16.925], [0.622, 3.999, 22.609], [7.64, 2.971, 18.81], [4.124, 4.0, 22.609], [0.623, 9.249, 22.609], [9.375, 1.59, 20.6], [4.189, 0.884, 18.859], [2.137, 0.483, 16.836], [7.624, 9.248, 22.608], [8.994, 7.364, 15.266], [7.404, 4.439, 17.416], [5.829, 7.166, 18.535], [4.125, 9.248, 22.609], [4.098, 4.699, 17.039], [5.874, 9.566, 20.789], [5.872, 1.592, 20.6], [9.375, 9.565, 20.788], [7.498, 8.154, 18.472], [4.091, 7.92, 15.488], [0.72, 4.396, 17.429], [2.373, 8.098, 22.18], [4.12, 6.808, 22.547], [4.078, 5.585, 18.926], [9.375, 2.848, 22.182], [0.535, 2.87, 18.685], [4.124, 5.433, 21.079], [7.626, 3.999, 22.61], [7.626, 6.807, 22.55], [4.125, 1.558, 22.556], [9.276, 7.244, 18.456], [2.373, 4.317, 20.791], [5.597, 5.061, 13.43], [0.743, 4.263, 15.338], [9.375, 4.312, 20.787], [5.874, 2.848, 22.183], [9.375, 8.097, 22.18], [7.7, 0.448, 18.979], [0.624, 6.806, 22.553], [4.125, 0.186, 21.084], [2.368, 6.844, 20.596], [5.5, 3.404, 17.62], [0.625, 1.558, 22.555], [7.638, 5.684, 18.966], [8.401, 2.014, 15.55], [0.581, 9.805, 17.017], [2.376, 1.596, 20.601], [4.112, 8.172, 18.412], [9.307, 1.739, 18.514], [2.374, 2.85, 22.184], [1.495, 8.63, 15.372], [9.199, 5.922, 16.882], [2.314, 1.59, 18.412], [5.875, 4.316, 20.791], [5.875, 6.841, 20.597], [6.089, 1.578, 18.405], [0.553, 5.702, 18.938], [2.616, 3.361, 17.466], [0.812, 8.246, 18.363], [7.625, 0.183, 21.082], [0.623, 5.435, 21.08], [9.418, 8.533, 16.776], [6.868, 1.406, 16.496], [7.624, 1.557, 22.551], [0.625, 0.185, 21.083], [3.523, 2.128, 12.591], [7.626, 5.432, 21.08], [9.377, 6.841, 20.598], [5.874, 8.098, 22.179], [2.375, 9.569, 20.792], [3.35, 4.452, 12.037], [7.342, 6.512, 14.689], [5.844, 5.866, 16.958], [0.988, 5.254, 14.026], [9.363, 2.943, 11.037], [3.344, 8.448, 12.901], [2.82, 7.883, 14.557], [4.477, 3.71, 13.318], [9.901, 2.864, 12.521], [8.676, 2.286, 13.585], [8.542, 8.908, 14.096], [2.477, 6.115, 14.18], [0.53, 0.351, 18.896], [1.439, 7.242, 11.6]]}, "run_times": ["melt and quench of 2 cells with the learned potential PET-MAD, 64 runs (158 atoms): 4,164 to 5,514 s each on 4 vCPUs (AMD EPYC).", "r²SCAN relaxation, 128 runs (158 atoms): 107 to 878 s each on 16 vCPUs (AMD EPYC, Intel Xeon).", "HSE06 single point, 4 runs (158 atoms): 490 to 1,251 s each on 16 vCPUs (AMD EPYC, Intel Xeon)."]}